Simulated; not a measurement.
{"formula": "MnO", "space_group": "Fm-3m", "property": "magnetic ordering temperature, exchange couplings and magnons", "method": {"name": "r²SCAN linear response, with a classical Monte Carlo", "program": "The DFT code and UppASD 6.0.2"}, "notes": ["The spins are turned slightly, with all the electrons free to relax, and the energy is mapped on E = −Σ J e·e over pairs of unit vectors, so a positive J favours parallel spins.", "The magnons are from linear spin-wave theory without anisotropy.", "The response leaves out the U with which the crystal was relaxed.", "The Curie–Weiss temperature is much rougher than an ordering temperature, and can have the wrong sign where couplings compete.", "A coupling's neighbours are the number of such pairs that an atom of its first site has, on average.", "With the same couplings, quantum spins S would have mean-field and Curie–Weiss temperatures (S + 1)/S times as large as these classical ones.", "The remaining notes are on the crystal's structure and ground state.", "In our tests on oxides of divalent Mn or Ni, the gap in r²SCAN with a U was mostly too narrow, by up to 1.8 eV.", "r²SCAN+U can choose the wrong magnetic order, or give one to a crystal that really has none."], "caution": "Some of these results are doubtful; see the notes after them.", "structure": {"cell": {"a": 4.442}, "sites": [["Mn", "4a", 0, 0, 0], ["O", "4b", 0.5, 0.5, 0.5]], "relaxed_in": "r²SCAN+U (U = 1.7 eV on Mn)", "starting_structure": "a measured one from the Crystallography Open Database"}, "values": {"neel_temperature_K": 137, "mean_field_temperature_K": 208, "curie_weiss_temperature_K": -552, "model_keeps_the_order": true, "magnon_bandwidth_meV": 41, "fastest_magnon_speed_km_per_s": 16, "slowest_magnon_speed_km_per_s": 10, "mean_spins_with_what_they_induce_μB": {"Mn": 4.91}, "chief_couplings": [{"pair": "Mn–Mn", "distance_Å": 3.14, "neighbours": 12, "spins": "half opposed", "J_meV": -7.0}, {"pair": "Mn–Mn", "distance_Å": 4.44, "neighbours": 6, "spins": "opposed", "J_meV": -9.1}, {"pair": "Mn–Mn", "distance_Å": 7.02, "neighbours": 24, "spins": "half opposed", "J_meV": -0.16}]}, "measured": ["The measured magnetic order is antiferromagnetic, in ferromagnetic (111) sheets, each antiparallel to the next, at 5 K, by neutron diffraction, on a powder (Frandsen and Billinge, arXiv:1410.6377, 2014).", "The measured Néel temperature is 118 K, by neutron diffraction, on a single crystal (Chung et al., arXiv:cond-mat/0308188, 2003).", "The measured Weiss temperature is −548 K (quoted by Rudolf et al., arXiv:0707.0820, 2007).", "A real order can be non-collinear, or repeat over a longer distance than any of the few arrangements that are calculated.", "A measured Weiss temperature is the intercept of a fit, and depends on the range that is fitted and on the crystal field as well as on the exchange.", "Measured: Curie-Weiss temperature -610 K (fcc).", "Measured: Néel temperature 116 K (rock-salt, neutron diffraction)."], "ground_state": {"method": "r²SCAN+U", "program": "dft", "energy_above_hull_meV_per_atom": 0, "magnetic_order": "antiferromagnetic"}, "notes_on_the_results": {"notes": ["In this calculation it is an insulator.", "All of one atom's couplings add up to: Mn +64.0 meV. In such a sum each counts as positive where it favours this order. The model fades them out between 7 and 14 Å, and each sum is of the faded ones, though the chief couplings are given whole. Pairs that the crystal's symmetry relates have different couplings in this order, which no Heisenberg model on a rigid lattice would give. One cause may be that the order strains the cell, so that the pairs' lengths differ from those listed by up to 0.03 Å. The couplings are therefore averaged for all but the magnons, and then add up to: Mn +53.7 meV. In the model, parallel spins lie 98 meV per spin above this order, with the structure held.", "In the model this order is stable against every small turn, so no spiral, canting or other order lies lower.", "Couplings that oppose this order cancel 46% of those that favour it. The Monte Carlo's figure is sensitive to errors in that share.", "The response is on a k-mesh of 500 points, with a smearing of 0.05 eV.", "For Cr, Mn, Fe and Ni, r²SCAN's couplings are usually too strong (judging by Alaei et al., arXiv:2504.15764). Classical spins order too low, which partly hides that in the temperature.", "The remaining notes are on the crystal's structure and ground state.", "The lowest calculated mixture of competing phases rests on the fitted energy of Mn, with which that metal's compounds are usually off by 0.1 eV for each of its atoms, and seldom by over 0.3. Alloys and other metal-rich compounds of Mn are left out in r²SCAN+U, and one of them might lower the mixture.", "In its magnetic order, a distortion strains the crystal by up to 1.4%, which is averaged out in the structure that is given."]}, "run_times": {"this_property": ["r²SCAN single point (4 atoms, 432 k-points, spin-polarised, light settings): 2 s on 4 vCPUs (AMD EPYC).", "r²SCAN single point with exchange couplings (4 atoms, 500 k-points, spin-polarised): 1.9 min on 4 vCPUs (Intel Xeon).", "UppASD, classical Heisenberg Monte Carlo temperature scan with the model's ground state and spin waves (2 spins and 542 couplings per cell, supercells of some thousands of spins): 2.5 min on 2 vCPUs (AMD EPYC).", "Together these used 12 vCPU-minutes."]}}